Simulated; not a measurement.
{"formula": "CuAuSn", "space_group": "I4/mmm", "property": "Seebeck coefficient against doping and temperature", "of": {"carriers": "holes"}, "method": {"name": "Boltzmann equation at a constant relaxation time, on HSE06's bands with spin–orbit coupling, as our own script fitted them to its levels and r²SCAN's", "program": "The DFT code and BoltzTraP2 26.3.1", "known_error": "In our tests on five undoped semimetals at 300 K, it had the wrong sign in two, and missed the measured coefficients by 8 to 79 μV/K, while it gave another, Fe₂VAl, a false gap of about 1 eV. In later tests with the DFT code on ScAs and WSi₂, whose bands overlap by over 1 eV, it had the right signs, and missed their small coefficients by up to 7 μV/K. Our only test on a doped crystal whose bands overlap by over 0.1 eV in r²SCAN was Cu₃SbSe₄, which is really a semiconductor, and there it missed measured coefficients by up to 370 μV/K."}, "notes": ["Each mass is that of one parabolic band with as many holes and the same conductivity or Seebeck coefficient. Those are of the holes alone, and count the undoped crystal's own among them. The Seebeck mass is null where no such band was found.", "The values without an axis are for grains of all orientations side by side.", "While one sign of carrier conducts, the coefficient depends on how the relaxation time changes with energy, and not on its length. The second set of values has scattering in proportion to the density of states, which in doped crystals missed measurements by more, nearly always falling short, and sometimes had the wrong sign. Among undoped semimetals it had the measured sign in CoSi, NbP, NbAs, TaAs and ScAs, but on r²SCAN's bands not in Fe₂VAl.", "Doping only moves the Fermi level in the static crystal's bands, which is crude at 10²¹ per cm³. Phonon drag and polarons are left out, and whether the crystal can be so doped or so heated isn't calculated."], "caution": "Some of these results are doubtful; see the notes after them.", "structure": {"cell": {"a": 4.109, "c": 12.839}, "sites": [["Cu", "4c", 0, 0.5, 0], ["Au", "4e", 0, 0, 0.1312], ["Sn", "4e", 0, 0, 0.3451]], "relaxed_in": "r²SCAN", "starting_structure": "a calculated one from the Materials Project"}, "values": {"seebeck_coefficient_microvolt_per_K": null}, "ground_state": {"method": "r²SCAN", "program": "dft", "energy_above_hull_meV_per_atom": 24, "magnetic_order": "none"}, "notes_on_the_results": {"notes": ["The fit to HSE06's levels misses by more than our check allows. The interpolation misses further points by about 18 meV, which is more than our check allows. So the figures are only a guide, and aren't counted as this crystal's values.", "The bands are r²SCAN's, corrected by a fit to HSE06's own levels at 81 k-points. Near the edges the fit misses a point that is left out of it by about 42 meV, on average.", "The bands have an overlap of 5.07 eV, against an overlap of 4.39 eV in r²SCAN with spin–orbit coupling. A narrow gap or an overlap can change much with the method, and these results with it. HSE06 was made self-consistent on a thin k-mesh, which can widen a narrow gap by about 0.05 eV.", "Within 0.3 eV of their top, the valence bands have maxima at a point near k = (0.41, 0, 0.01) (4 valleys). Here k is in the reciprocal axes of the conventional cell. Near the conduction band's bottom the fit misses one of HSE06's own levels by 117 meV. Valleys with a barrier of under 15 meV between them count as one.", "BoltzTraP2 interpolated the bands from 799 k-points that symmetry leaves distinct, and misses further points in and around the overlap by about 18 meV.", "If the real crystal has a gap, even HSE06 may leave it too narrow or closed, since the structure was relaxed without one, which can move the bonds that set it.", "The undoped crystal's own electrons and holes change the coefficient by 10 μV/K or more up to 10²¹ per cm³ at 300 K, up to 10²¹ at 600 K and up to 10²¹ at 900 K, and the second set's often at heavier doping and lower temperature too. Those values, of which some even have their sign reversed, hang on the overlap, and on giving electrons and holes the same relaxation time.", "The undoped values hang on the overlap, and the coefficient above all on the assumption that electrons and holes have the same relaxation time.", "No doping that was calculated gives the coefficient the carriers' own sign, so they have no power factor."]}, "run_times": {"this_property": ["r²SCAN+SOC single point with band energies, 10 runs (6 atoms, 512 k-points): from 12 s (bands at 8 k-points) to 45 s (bands at 132 k-points) on 16 vCPUs (AMD EPYC), summing to 4.3 min.", "Gaussian-process model of a hybrid's correction to the bands, 5 runs: 1 to 2 s each on 4 vCPUs, summing to 6 s.", "HSE06+SOC single point with band energies, 4 runs (6 atoms, 32 k-points, light settings): from 4.8 min to 5.5 min (both of those: bands at 17 k-points) on 16 vCPUs (AMD EPYC), summing to 20 min.", "BoltzTraP2, band interpolation and Boltzmann transport (6 atoms, 19 bands, 799 irreducible k-points): 39 s on 4 vCPUs (Intel Xeon).", "BoltzTraP2, band interpolation and search for valleys (6 atoms, 19 bands, 799 irreducible k-points): 26 s on 4 vCPUs (Intel Xeon).", "Together these used 6.6 vCPU-hours."]}}